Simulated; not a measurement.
{"formula": "Cu3Au4Zn2", "space_group": "C2/m", "property": "plasma frequency and Fermi velocity", "method": {"name": "r²SCAN", "program": "The DFT code and BoltzTraP2 26.3.1", "known_error": "In our tests on 28 metals, its plasma frequencies missed the measured ones by 13% in the median and were mostly too high, most of all in the magnets Fe and FeSn, at 1.7 and 2.6 times the measured."}, "notes": ["BoltzTraP2 interpolated the bands from 3924 irreducible k-points. The sums over the Fermi surface are at 300 K, without spin–orbit coupling. The plasma frequency is Drude's, unscreened. All electrons are taken to have one mean free path λ, which isn't calculated. Correlations that make electrons heavier are left out."], "structure": {"cell": {"a": 8.409, "b": 3.97, "c": 8.176, "beta": 104.59}, "sites": [["Cu", "2a", 0, 0, 0], ["Cu", "4i", 0.3397, 0, 0.4536], ["Au", "4i", 0.0157, 0, 0.3331], ["Au", "4i", 0.3352, 0, 0.1118], ["Zn", "4i", 0.3209, 0, 0.7672]], "relaxed_in": "r²SCAN", "starting_structure": "a calculated one from the Alexandria database"}, "values": {"plasma_frequency_eV": 7.57, "rms_fermi_velocity_1e5_m_per_s": 11.6, "resistivity_times_mean_free_path_1e-16_ohm_m2": 10.3, "lowest_plasma_frequency_eV": 6.85, "highest_plasma_frequency_eV": 8.14, "resistivity_times_mean_free_path_along_best_axis_1e-16_ohm_m2": 8.99, "resistivity_times_mean_free_path_along_worst_axis_1e-16_ohm_m2": 12.0}, "ground_state": {"method": "r²SCAN", "program": "dft", "energy_above_hull_meV_per_atom": 3, "magnetic_order": "none"}, "notes_on_the_results": {"notes": ["The plasma frequency is 8.14 eV at 4° from a, 7.64 along b and 6.85 at 4° from the normal to the ab plane, with a root mean square of 7.57. On their own k-mesh, these sums have 0.24 states per eV and atom at the Fermi level.", "The resistivity times λ is 8.99 × 10⁻¹⁶ Ω m² at 6° from a, 10.4 along b and 12.0 at 6° from the normal to the ab plane, with a harmonic mean of 10.3."]}, "run_times": {"this_property": ["r²SCAN single point with band energies, 11 runs (9 atoms, 320 k-points): from 12 s (bands at 164 k-points) to 29 s (bands at 981 k-points) on 16 vCPUs (AMD EPYC), summing to 3.5 min.", "BoltzTraP2, band interpolation and Boltzmann transport, 3 runs (9 atoms, 5 bands): from 8 s (164 irreducible k-points) to 17 s (1,214 irreducible k-points) on 4 vCPUs (AMD EPYC), summing to 34 s.", "BoltzTraP2, band interpolation and Boltzmann transport (9 atoms, 5 bands, 3,924 irreducible k-points): 39 s on 32 vCPUs (AMD EPYC).", "Together these used 80 vCPU-minutes."]}}